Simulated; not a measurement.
{"series": "Single H atoms in oxygen vacancies in amorphous In–Al oxide (In:Al = 2:1)", "what_changes": "the site, named by the metals about the O that was taken out", "about": "These values are gathered from the members' own records, and the series may have further members that aren't given here. A pair of members is compared in the methods that have both. The methods disagree on it if two put it in opposite orders, each by more than any stated margin, and it's otherwise too close to tell if one is within that margin. Signs are counted likewise. A percentage is null where the mean size is within the margin. Agreement between methods doesn't show that they're right.", "quantities": [{"quantity": "the level (+1/−1) from the conduction edge, in eV"}, {"quantity": "the level (+1/−1) from the conduction edge once each charge has made the most downhill of its lowest few hops, if any, in eV"}, {"quantity": "the formation energy at charge +1, in eV"}, {"quantity": "the formation energy at charge −1, in eV"}, {"quantity": "the energy of filling the same site's vacancy from H₂, from charge 0 to +1, for each H and with electrons at the conduction edge, in eV", "methods_and_checks": ["Plane-wave PAW DFT, in periodic amorphous cells of 52 to 72 metal atoms that a learned potential quenched and r²SCAN relaxed. r²SCAN found the structures, and the hybrids are single points there. DD-PBE0 has 1/ε∞ of exact exchange, and HISS is a double range-separated hybrid. \"HSE06, relaxed\" is no single point, but has each structure converged again in HSE06. At each charge DFT relaxed starting structures about the site, and for a full shell that stayed there a learned potential proposed more. The lowest form at the site was taken, which needn't be the lowest in the cell. Where hops were searched, it then settled, step by step, into any lower minimum that it reaches with its electrons kept, either over less than 0.2 eV or, if that minimum is no hop away, by a way no higher than its lowest hop. Values are for the settled form unless they say otherwise. Only forms with the H on metal were searched, and a hydroxyl beside trapped electrons may lie lower, as one did by 1.1 eV in r²SCAN in a cell of amorphous SnO₂. Further electrons count as the defect's if a metal within 4.2 Å of the H has a good share of them, so their trap may be a new bond beside it. Some starts at −1 moved metals, an O or the H by 1 to 3 Å to make room for one, and how fast such a form arises is unknown. The learned potential followed up only the first round of those starts, and only where that gave a new or lower form. A formation energy has the Fermi level at the conduction edge, counts O from ½O₂ and H from ½H₂ at rest, and has Kumagai and Oba's correction for a charge's images. A level (q/q′) is the Fermi level at which those charges tie. Levels are counted from the same method's conduction edge in the perfect cell, with its atoms at rest, so a negative one is in the gap and a positive one in the band. A site that has no such form, as one that traps nothing, has no value. A random sample of defects was repeated, across some tens of amorphous oxides of In or Sn with various other cations. From each method's conduction edge, 136 levels lay on average 0.53 eV higher in r²SCAN than in the RPA with G₀W₀'s edge, and 0.38 higher in HSE06 (20 and 14% of G₀W₀'s gap). DD-PBE0's and HISS's differed from the RPA's by 2 and 4% of it (root mean squares), though their gaps are 19 and 23% wider. None of those was a one-electron level, or that of a hydroxyl's own search. Shallow forms may ionise in a larger cell. Nothing that this method gives for defects in this film has been checked against measurements. Against six measured amorphous oxides with Sn or Mg, HSE06's gaps were on average 31% too narrow, and HISS's and DD-PBE0's 12 and 15% off (root mean squares). What follows is of the same method in oxides of In, Ga and Zn alone. We found no measured thermodynamic level or formation energy of this defect in an amorphous film, so those and their trends with composition are unchecked. In crystalline ZnO, r²SCAN makes H on an O site a shallow donor, as is observed. Five of hydrogen's harmonic wavenumbers in crystalline ZnO and In₂O₃ were 5.3% from measured ones in r²SCAN (root mean square, with the stretches' anharmonicity taken out), which just misses our bar of 5%. This defect's two were 8% low and 5% high. HSE06's gap of amorphous InGaZnO₄ is 21% under measured ones, and DD-PBE0's and HISS's are 8 to 9% over."], "members": [{"member": "cell 1, site 133 (In3)", "r²SCAN": -0.24, "HSE06": 0.01, "DD-PBE0": 0.42, "HISS": 0.25, "HSE06, relaxed": 0.03}, {"member": "cell 2, site 83 (In4)", "r²SCAN": -0.43, "HSE06": -0.22, "DD-PBE0": 0.15, "HISS": -0.05, "HSE06, relaxed": -0.19}, {"member": "cell 3, site 60 (In4)", "r²SCAN": -0.71, "HSE06": -0.48, "DD-PBE0": -0.11, "HISS": -0.37, "HSE06, relaxed": -0.43}, {"member": "cell 6, site 135 (In3Al)", "note": "The bare vacancy is shallow in r²SCAN.", "r²SCAN": -0.58, "HSE06": -0.5, "DD-PBE0": -0.16, "HISS": -0.51, "HSE06, relaxed": -0.5}], "agreement": {"margin": 0.05, "all methods": {"on_each_member's_sign": {"agree": 2, "disagree": 2}, "on_each_pair's_order": {"agree": 5, "disagree": 1}}, "HSE06 against r²SCAN": {"on_each_member's_sign": {"agree": 3, "disagree": 0, "too_close_to_tell": 1}, "on_each_pair's_order": {"agree": 5, "disagree": 0, "too_close_to_tell": 1}, "mean_difference": 0.192, "mean_absolute_difference_as_percent_of_the_mean_size": 39.3, "mean_absolute_difference_in_changes_between_members_as_percent_of_their_mean_size": 34.0}, "DD-PBE0 against r²SCAN": {"on_each_member's_sign": {"agree": 2, "disagree": 2}, "on_each_pair's_order": {"agree": 5, "disagree": 0, "too_close_to_tell": 1}, "mean_difference": 0.565, "mean_absolute_difference_as_percent_of_the_mean_size": 115.3, "mean_absolute_difference_in_changes_between_members_as_percent_of_their_mean_size": 47.4}, "HISS against r²SCAN": {"on_each_member's_sign": {"agree": 2, "disagree": 1, "too_close_to_tell": 1}, "on_each_pair's_order": {"agree": 5, "disagree": 1}, "mean_difference": 0.32, "mean_absolute_difference_as_percent_of_the_mean_size": 65.3, "mean_absolute_difference_in_changes_between_members_as_percent_of_their_mean_size": 83.3}, "HSE06, relaxed against r²SCAN": {"on_each_member's_sign": {"agree": 3, "disagree": 0, "too_close_to_tell": 1}, "on_each_pair's_order": {"agree": 5, "disagree": 1}, "mean_difference": 0.217, "mean_absolute_difference_as_percent_of_the_mean_size": 44.4, "mean_absolute_difference_in_changes_between_members_as_percent_of_their_mean_size": 40.4}}}, {"quantity": "the energy of filling the same site's vacancy from H₂, from charge +2 to +1, for each H and with electrons at the conduction edge, in eV", "methods_and_checks": ["Plane-wave PAW DFT, in periodic amorphous cells of 52 to 72 metal atoms that a learned potential quenched and r²SCAN relaxed. r²SCAN found the structures, and the hybrids are single points there. DD-PBE0 has 1/ε∞ of exact exchange, and HISS is a double range-separated hybrid. \"HSE06, relaxed\" is no single point, but has each structure converged again in HSE06. At each charge DFT relaxed starting structures about the site, and for a full shell that stayed there a learned potential proposed more. The lowest form at the site was taken, which needn't be the lowest in the cell. Where hops were searched, it then settled, step by step, into any lower minimum that it reaches with its electrons kept, either over less than 0.2 eV or, if that minimum is no hop away, by a way no higher than its lowest hop. Values are for the settled form unless they say otherwise. Only forms with the H on metal were searched, and a hydroxyl beside trapped electrons may lie lower, as one did by 1.1 eV in r²SCAN in a cell of amorphous SnO₂. Further electrons count as the defect's if a metal within 4.2 Å of the H has a good share of them, so their trap may be a new bond beside it. Some starts at −1 moved metals, an O or the H by 1 to 3 Å to make room for one, and how fast such a form arises is unknown. The learned potential followed up only the first round of those starts, and only where that gave a new or lower form. A formation energy has the Fermi level at the conduction edge, counts O from ½O₂ and H from ½H₂ at rest, and has Kumagai and Oba's correction for a charge's images. A level (q/q′) is the Fermi level at which those charges tie. Levels are counted from the same method's conduction edge in the perfect cell, with its atoms at rest, so a negative one is in the gap and a positive one in the band. A site that has no such form, as one that traps nothing, has no value. A random sample of defects was repeated, across some tens of amorphous oxides of In or Sn with various other cations. From each method's conduction edge, 136 levels lay on average 0.53 eV higher in r²SCAN than in the RPA with G₀W₀'s edge, and 0.38 higher in HSE06 (20 and 14% of G₀W₀'s gap). DD-PBE0's and HISS's differed from the RPA's by 2 and 4% of it (root mean squares), though their gaps are 19 and 23% wider. None of those was a one-electron level, or that of a hydroxyl's own search. Shallow forms may ionise in a larger cell. Nothing that this method gives for defects in this film has been checked against measurements. Against six measured amorphous oxides with Sn or Mg, HSE06's gaps were on average 31% too narrow, and HISS's and DD-PBE0's 12 and 15% off (root mean squares). What follows is of the same method in oxides of In, Ga and Zn alone. We found no measured thermodynamic level or formation energy of this defect in an amorphous film, so those and their trends with composition are unchecked. In crystalline ZnO, r²SCAN makes H on an O site a shallow donor, as is observed. Five of hydrogen's harmonic wavenumbers in crystalline ZnO and In₂O₃ were 5.3% from measured ones in r²SCAN (root mean square, with the stretches' anharmonicity taken out), which just misses our bar of 5%. This defect's two were 8% low and 5% high. HSE06's gap of amorphous InGaZnO₄ is 21% under measured ones, and DD-PBE0's and HISS's are 8 to 9% over."], "members": [{"member": "cell 1, site 133 (In3)", "r²SCAN": -0.05, "HSE06": -0.15, "DD-PBE0": -0.6, "HISS": -0.53, "HSE06, relaxed": -0.15}, {"member": "cell 2, site 83 (In4)", "r²SCAN": -0.2, "HSE06": -0.32, "DD-PBE0": -0.77, "HISS": -0.75, "HSE06, relaxed": -0.33}, {"member": "cell 3, site 60 (In4)", "r²SCAN": 0.29, "HSE06": 0.19, "DD-PBE0": -0.24, "HISS": -0.15, "HSE06, relaxed": 0.14}, {"member": "cell 4, site 117 (In3Al)", "r²SCAN": 0.5, "HSE06": 0.34, "DD-PBE0": -0.11, "HISS": -0.06, "HSE06, relaxed": 0.3}, {"member": "cell 6, site 135 (In3Al)", "r²SCAN": -0.74, "HSE06": -0.86, "DD-PBE0": -1.32, "HISS": -1.3, "HSE06, relaxed": -0.84}], "agreement": {"margin": 0.05, "all methods": {"on_each_member's_sign": {"agree": 2, "disagree": 2, "too_close_to_tell": 1}, "on_each_pair's_order": {"agree": 10, "disagree": 0}}, "HSE06 against r²SCAN": {"on_each_member's_sign": {"agree": 4, "disagree": 0, "too_close_to_tell": 1}, "on_each_pair's_order": {"agree": 10, "disagree": 0}, "mean_difference": -0.12, "mean_absolute_difference_as_percent_of_the_mean_size": 33.7, "mean_absolute_difference_in_changes_between_members_as_percent_of_their_mean_size": 4.7}, "DD-PBE0 against r²SCAN": {"on_each_member's_sign": {"agree": 2, "disagree": 2, "too_close_to_tell": 1}, "on_each_pair's_order": {"agree": 10, "disagree": 0}, "mean_difference": -0.568, "mean_absolute_difference_as_percent_of_the_mean_size": 159.6, "mean_absolute_difference_in_changes_between_members_as_percent_of_their_mean_size": 6.4}, "HISS against r²SCAN": {"on_each_member's_sign": {"agree": 2, "disagree": 2, "too_close_to_tell": 1}, "on_each_pair's_order": {"agree": 10, "disagree": 0}, "mean_difference": -0.518, "mean_absolute_difference_as_percent_of_the_mean_size": 145.5, "mean_absolute_difference_in_changes_between_members_as_percent_of_their_mean_size": 10.8}, "HSE06, relaxed against r²SCAN": {"on_each_member's_sign": {"agree": 4, "disagree": 0, "too_close_to_tell": 1}, "on_each_pair's_order": {"agree": 10, "disagree": 0}, "mean_difference": -0.136, "mean_absolute_difference_as_percent_of_the_mean_size": 38.2, "mean_absolute_difference_in_changes_between_members_as_percent_of_their_mean_size": 8.4}}}, {"quantity": "the barrier of the lowest hop found at charge +1 (from H on metal to a hydroxyl), in eV", "methods_and_checks": ["Plane-wave PAW DFT, in periodic amorphous cells of 52 to 72 metal atoms that a learned potential quenched and r²SCAN relaxed. r²SCAN found the structures, and the hybrids are single points there. DD-PBE0 has 1/ε∞ of exact exchange, and HISS is a double range-separated hybrid. \"HSE06, relaxed\" is no single point, but has each structure converged again in HSE06. At each charge DFT relaxed starting structures about the site, and for a full shell that stayed there a learned potential proposed more. The lowest form at the site was taken, which needn't be the lowest in the cell. Where hops were searched, it then settled, step by step, into any lower minimum that it reaches with its electrons kept, either over less than 0.2 eV or, if that minimum is no hop away, by a way no higher than its lowest hop. Values are for the settled form unless they say otherwise. Only forms with the H on metal were searched, and a hydroxyl beside trapped electrons may lie lower, as one did by 1.1 eV in r²SCAN in a cell of amorphous SnO₂. Further electrons count as the defect's if a metal within 4.2 Å of the H has a good share of them, so their trap may be a new bond beside it. Some starts at −1 moved metals, an O or the H by 1 to 3 Å to make room for one, and how fast such a form arises is unknown. The learned potential followed up only the first round of those starts, and only where that gave a new or lower form. A hop moves an O or H by over 1.5 Å to another site, or changes what an H is bonded to. It keeps any trapped electrons at every minimum and saddle on its way, and in r²SCAN has a barrier back of at least 0.15 eV. Its barrier is r²SCAN's highest saddle over the start, with no zero-point energy or correction for images. Where it has several, those within 0.1 eV of that one were tested too, and some lower ones, as where its prefactor is large. Its rate adds the waiting time over any of them that lengthens the wait by a quarter or more in some method. An untested one may still be the slowest. A rate is along that one way, and counts no time in any minimum but the start. A hop's end may fall further. A single hop may be undone, so these aren't the activation energies of diffusion. A hop is a site's lowest of its sort in r²SCAN, even where the defect would sooner ionise. A site has no value where none of that sort was converged, and may have none where its search suggests a lower one, so those that have one needn't be typical. Nor has it one in a method in which the hop is shallow, with a filled level at its start or a counted saddle over the conduction edge or within 0.3 eV of it. A random sample of defects was repeated, across some tens of amorphous oxides of In or Sn with various other cations. Against the RPA at the same structures, 227 barriers differed by 14% of their mean in r²SCAN, 8% in HSE06, 7% in DD-PBE0 and 18% in HISS (root mean squares). On average r²SCAN's were 7% lower, and HISS's 7% higher. The following tests are of the same methods in amorphous In–Ga–Zn oxides, and not in this film. Converged again in cells eight times as large, in r²SCAN at the lower cutoff, 61 barriers moved by 0.10 eV (root mean square; 12% of their mean), and most where the defect rearranges the film widely. Nine more had saddles whose filled level lay over r²SCAN's conduction edge or within 0.3 eV of it, and at least four of those ionised. Even with their electrons kept at the defect, the nine fell by 25% on average (17% in HSE06 at those structures), and two by over 75%. Nothing that this method gives for defects in this film has been checked against measurements. Against six measured amorphous oxides with Sn or Mg, HSE06's gaps were on average 31% too narrow, and HISS's and DD-PBE0's 12 and 15% off (root mean squares). What follows is of the same method in oxides of In, Ga and Zn alone. We found no measured barrier or rate that is known to be this defect's, so these values are unchecked. Models of films' anneals and transistors' drift that were built on like calculations have missed their tests against measurements."], "members": [{"member": "cell 1, site 133 (In3)", "r²SCAN": 1.04, "HSE06": 1.09, "DD-PBE0": 1.15, "HISS": 1.36, "HSE06, relaxed": 1.1}, {"member": "cell 2, site 83 (In4)", "r²SCAN": 1.42, "HSE06": 1.42, "DD-PBE0": 1.47, "HISS": 1.64, "HSE06, relaxed": 1.41}, {"member": "cell 3, site 60 (In4)", "r²SCAN": 0.97, "DD-PBE0": 1.07, "HISS": 1.25, "HSE06, relaxed": 1.03}, {"member": "cell 5, site 149 (In2Al)", "r²SCAN": 0.98, "HSE06": 1.02, "DD-PBE0": 1.05, "HISS": 1.18, "HSE06, relaxed": 1.02}, {"member": "cell 6, site 135 (In3Al)", "r²SCAN": 0.93, "HSE06": 0.95, "DD-PBE0": 0.99, "HISS": 1.12, "HSE06, relaxed": 0.93}]}, {"quantity": "the barrier of the lowest hop found at charge +1 (H moves among the metals), in eV", "methods_and_checks": ["Plane-wave PAW DFT, in periodic amorphous cells of 52 to 72 metal atoms that a learned potential quenched and r²SCAN relaxed. r²SCAN found the structures, and the hybrids are single points there. DD-PBE0 has 1/ε∞ of exact exchange, and HISS is a double range-separated hybrid. \"HSE06, relaxed\" is no single point, but has each structure converged again in HSE06. At each charge DFT relaxed starting structures about the site, and for a full shell that stayed there a learned potential proposed more. The lowest form at the site was taken, which needn't be the lowest in the cell. Where hops were searched, it then settled, step by step, into any lower minimum that it reaches with its electrons kept, either over less than 0.2 eV or, if that minimum is no hop away, by a way no higher than its lowest hop. Values are for the settled form unless they say otherwise. Only forms with the H on metal were searched, and a hydroxyl beside trapped electrons may lie lower, as one did by 1.1 eV in r²SCAN in a cell of amorphous SnO₂. Further electrons count as the defect's if a metal within 4.2 Å of the H has a good share of them, so their trap may be a new bond beside it. Some starts at −1 moved metals, an O or the H by 1 to 3 Å to make room for one, and how fast such a form arises is unknown. The learned potential followed up only the first round of those starts, and only where that gave a new or lower form. A hop moves an O or H by over 1.5 Å to another site, or changes what an H is bonded to. It keeps any trapped electrons at every minimum and saddle on its way, and in r²SCAN has a barrier back of at least 0.15 eV. Its barrier is r²SCAN's highest saddle over the start, with no zero-point energy or correction for images. Where it has several, those within 0.1 eV of that one were tested too, and some lower ones, as where its prefactor is large. Its rate adds the waiting time over any of them that lengthens the wait by a quarter or more in some method. An untested one may still be the slowest. A rate is along that one way, and counts no time in any minimum but the start. A hop's end may fall further. A single hop may be undone, so these aren't the activation energies of diffusion. A hop is a site's lowest of its sort in r²SCAN, even where the defect would sooner ionise. A site has no value where none of that sort was converged, and may have none where its search suggests a lower one, so those that have one needn't be typical. Nor has it one in a method in which the hop is shallow, with a filled level at its start or a counted saddle over the conduction edge or within 0.3 eV of it. A random sample of defects was repeated, across some tens of amorphous oxides of In or Sn with various other cations. Against the RPA at the same structures, 227 barriers differed by 14% of their mean in r²SCAN, 8% in HSE06, 7% in DD-PBE0 and 18% in HISS (root mean squares). On average r²SCAN's were 7% lower, and HISS's 7% higher. The following tests are of the same methods in amorphous In–Ga–Zn oxides, and not in this film. Converged again in cells eight times as large, in r²SCAN at the lower cutoff, 61 barriers moved by 0.10 eV (root mean square; 12% of their mean), and most where the defect rearranges the film widely. Nine more had saddles whose filled level lay over r²SCAN's conduction edge or within 0.3 eV of it, and at least four of those ionised. Even with their electrons kept at the defect, the nine fell by 25% on average (17% in HSE06 at those structures), and two by over 75%. Nothing that this method gives for defects in this film has been checked against measurements. Against six measured amorphous oxides with Sn or Mg, HSE06's gaps were on average 31% too narrow, and HISS's and DD-PBE0's 12 and 15% off (root mean squares). What follows is of the same method in oxides of In, Ga and Zn alone. We found no measured barrier or rate that is known to be this defect's, so these values are unchecked. Models of films' anneals and transistors' drift that were built on like calculations have missed their tests against measurements."], "members": [{"member": "cell 1, site 133 (In3)", "r²SCAN": 1.27, "HSE06": 1.19, "DD-PBE0": 1.17, "HISS": 1.12, "HSE06, relaxed": 1.12}, {"member": "cell 2, site 83 (In4)", "r²SCAN": 0.97, "HSE06": 0.93, "DD-PBE0": 0.94, "HISS": 0.96, "HSE06, relaxed": 0.93}, {"member": "cell 3, site 60 (In4)", "r²SCAN": 1.33, "HSE06": 1.26, "DD-PBE0": 1.28, "HSE06, relaxed": 1.25}, {"member": "cell 4, site 117 (In3Al)", "note": "In r²SCAN it would probably ionise first.", "r²SCAN": 1.1, "HSE06": 1.08, "DD-PBE0": 1.09, "HISS": 1.13, "HSE06, relaxed": 1.07}, {"member": "cell 5, site 149 (In2Al)", "r²SCAN": 0.95, "HSE06": 0.88, "DD-PBE0": 0.87, "HISS": 0.87, "HSE06, relaxed": 0.87}, {"member": "cell 6, site 135 (In3Al)", "r²SCAN": 1.81, "HSE06": 1.92, "DD-PBE0": 1.96, "HISS": 2.11, "HSE06, relaxed": 1.92}]}]}